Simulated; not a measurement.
{"formula": "MgCdSe2", "space_group": "R3m", "property": "point defect", "of": {"defect": "Se vacancy", "site": ["Se", "3a", 0, 0, 0.8768]}, "method": {"name": "HSE06 supercell at one k-point, with the atoms held where r²SCAN+rVV10 left them after a search in PBEsol, and corrected for its size", "program": "VASP 6.6.1, with our DFT code for the band gap and the permittivities, and pydefect 0.10.1 for the correction", "known_error": "Seven anion vacancies' levels were 0.5 eV from measured ones on average."}, "notes": ["Charges from +2 to −2 were calculated, in a supercell of 48 atoms whose images lie 11.3 Å apart. There, at one mean-value k-point, away from Γ, VASP relaxed 14 defect structures with PBEsol, and then, with r²SCAN+rVV10, the best at each charge that the defect held. A relaxation stops, often at its first step in the second functional, once it is predicted to gain under 4 meV more in the first or 8 meV in the second, and that gain is counted. One that runs out of steps may have up to 50 meV left. The size correction (after Kumagai and Oba) uses a static permittivity of 7.9 to 8.1 by axis. Of two sites it is on the one that is lowest at a charge of +2, by 0.42 eV in PBEsol. Its other charges were started only there, and on another site its levels may differ.", "The remaining notes are on the crystal's structure and ground state.", "The gap in r²SCAN+rVV10 is typically 20 to 30% too narrow, by our tests."], "caution": "Some of these results are doubtful; see the notes after them.", "structure": {"cell": {"a": 4.256, "c": 20.802}, "sites": [["Mg", "3a", 0, 0, 0], ["Cd", "3a", 0, 0, 0.4979], ["Se", "3a", 0, 0, 0.3709], ["Se", "3a", 0, 0, 0.8768]], "relaxed_in": "r²SCAN+rVV10", "starting_structure": "a calculated one from the Alexandria database"}, "values": {"host_band_gap_eV": 2.31, "stable_charges": [2, 0], "transition_levels": [{"charges": "+2/0", "above_valence_band_eV": 1.25, "below_conduction_band_eV": 1.06}]}, "ground_state": {"method": "r²SCAN+rVV10", "program": "our DFT code", "energy_above_hull_meV_per_atom": 15, "magnetic_order": "none"}, "notes_on_the_results": {"notes": ["VASP then ran HSE06 on four of the defect's structures and on the perfect cell, with the atoms held. Those are the states that were stable in r²SCAN or might become so, and the hybrid hasn't tested any other charge. The valence-band top is the perfect cell's highest level, moved by r²SCAN's step from its k-point to the true top, and the gap of 2.3 eV is HSE06's by our DFT code.", "As the Fermi level rises through the gap, the defect's charge goes from +2 to 0. (+2/0) lies 1.25 eV above the valence-band top and 1.06 eV below the conduction-band bottom. It takes more than one electron at once (negative U), and there the charge +1 lies 0.45 eV higher. No negative state was found to be stable in the gap (though the crossing (0/−1) lies only 0.30 eV inside the conduction band).", "Counting from the valence-band top, the study from r²SCAN+rVV10's energies, in the same gap, has (+2/0) at 1.03 eV.", "At a charge of +2, its nearest Mg (at first 2.56 Å away) moves about 0.65 Å outwards, and its 3 nearest Cd (at first 2.63 Å away) move about 0.6 Å outwards. At a charge of 0, its nearest Mg (at first 2.56 Å away) moves about 0.45 Å outwards, and its 3 nearest Cd (at first 2.63 Å away) move about 0.6 Å inwards.", "Another form of this crystal is 1 meV per atom lower, so this one may be unstable to a distortion that this supercell can't hold."]}, "run_times": {"this_property": ["Our DFT code, r²SCAN single point, 2 runs (4 atoms): 6 s (108 k-points) and 9 s (392 k-points) on 4 vCPUs (AMD EPYC).", "Our DFT code, r²SCAN single point with band energies, 3 runs (4 atoms): from 6 s (108 k-points, bands at 3 k-points) to 9 s (108 k-points, bands at 68 k-points) on 4 vCPUs, summing to 21 s.", "Our DFT code, HSE06 single point (4 atoms, 108 k-points): 11 s on 16 vCPUs (Intel Xeon).", "Our DFT code, r²SCAN DFPT Γ-point phonons, permittivity and Born charges with their ground state (4 atoms, 196 k-points, further k-points of its own for the field's response): 69 s on 4 vCPUs (Intel Xeon).", "pydefect, finite-size charge corrections, 18 runs: 1 to 4 s each on 4 vCPUs, summing to 43 s.", "Its runs, timed or not, include those on the perfect crystal, and the semilocal search for the defect's structures."]}}